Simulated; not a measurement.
{"step": "Al(C2H5)(Cp)* → Al(Cp)* + C2H5*", "abbreviations": {"Cp": "cyclopentadienyl, C5H5"}, "face": "θ-CuAl₂(101)", "about": "Part of a network of reactions for the thermal atomic layer deposition of CuAl2 on itself. The slab was cut from the crystal at rev-vdW-DF2's lattice (a = 6.044, c = 4.870 Å), and is 6.3 Å thick, with its lowest 42% of atoms held and Al and Cu outermost. In rev-vdW-DF2 its surface energy is 20% above that of the lowest face that was tried, (001), at chemical potentials midway between those of the film's equilibria with its two neighbouring solids. In rev-vdW-DF2's tests of this slab with Cl, CO and an adatom, a finer k-mesh than the energies' moved an energy of adsorption by up to 0.03 eV (2.5%), a wider cell (where the site was the same) by 0.01 eV (1.1%), and more held layers by 0.11 eV (10.4%), where the percentages are of those energies' mean size. By rev-vdW-DF2's static energies this ending would take up more Al even at the film's Al-poor limit, so a lone fragment here binds to a face that would probably be partly covered. The film is taken to be this form of the crystal, though it may grow in another, or be amorphous.", "method": "Plane-wave PAW DFT in our DFT code. rev-vdW-DF2 made the structures and vibrations, from starts that learned potentials proposed, and r²SCAN+rVV10, optB88-vdW and RPBE are single points on those structures. optB88-vdW is close kin to rev-vdW-DF2, so their agreement shows little, and RPBE has no dispersion, so it binds large fragments too weakly. A star marks what is adsorbed. Each fragment is alone in its cell on a clean face, where a film that grows is crowded and rough. Energies are electronic, with no zero-point energy unless they say so. The slab is Al48Cu24, with its lowest 30 atoms held, in a cell of 1.41 nm² by 25 Å, with a dipole correction. Its k-mesh is 2×2 shifted for structures and 3×3 shifted for energies, which are extrapolated from a Gaussian smearing of 0.2 eV. Each energy had a search for lower electronic states. rev-vdW-DF2's also tested for a magnet, and the other methods have spin only where it found one. Wavenumbers are with the slab held still, so by the reduced mass the stretch of a bond to one of its atoms is too low, by up to about half where that atom is much the lighter. Reactants and products are each at their lowest found, and apart, from runs that aren't among those timed here. Atoms count as bonded within 1.22 times the sum of their covalent radii plus 0.1 Å, and hollows of different stacking aren't told apart.", "search": "The learned potential PET-MAD began 18 scans and 40 guesses with the bonds half made, and refined the lowest, which it also tried at 24 other places. Another learned potential climbed from 32 copies of the lowest tops. DFT tried 4 of the lowest paths, and a lower one may exist. Moves between sites and conformers are taken to be faster than the step. One calculator jumped between all these structures, which is the likely cause of any warning on its trajectory's energy.", "known_errors": ["Against 15 barriers of small molecules on Ru, Rh, Ir and NiAl, derived from measurements (three are those of functionals that match molecular beams, one of them RPBE), the mean absolute error was 0.41 eV (46% of the mean size) in rev-vdW-DF2, 0.50 (55%) in r²SCAN+rVV10, 0.35 (39%) in optB88-vdW and 0.16 (18%) in RPBE. On average rev-vdW-DF2 put the 7 from the gas 0.56 eV (77%) too low, the 5 splittings on the surface 0.29 eV (31%) too low and the 3 recombinations 0.28 eV (22%) too high. In rev-vdW-DF2, 29 differences between them of over 0.2 eV (0.87 on average) were 58% off, and 86% had the right sign. So rev-vdW-DF2 missed our pass mark (0.2 eV and 25%, with differences under 50% off and 85% right in sign). RPBE met it. Trends between faces are barely tested. No measured case had a halogen, a precursor or a large ligand, or was on Mo or a silicide.", "In all 26 whole reactions that were checked against tabulated enthalpies (of metal halides, carbonyls and RuO₄), all four methods put the way from the gaseous precursor to the film too far uphill, by a mean 1.6 to 1.9 eV a molecule (47% to 57% of the mean size). Their spread doesn't show this error, and how it's shared among the steps is unknown.", "A random 162 steps were searched again on PET-MAD alone, about three times as hard and from another seed. In rev-vdW-DF2 its top was over 0.1 eV lower (about 14% of a typical barrier) in 24, and that much higher in 11. Only 10 of the lower ones were converged saddles that lead to the products, and those were at most 0.5 eV lower.", "As a test of the program alone, VASP made r²SCAN+rVV10 single points on the same structures for 1099 steps of smaller fragments without spin. Its barriers differed from our DFT code's by a mean 0.004 eV (0.6% of their mean size), and by at most 0.03."], "outcome": "The top is a saddle that was converged on DFT's forces, with a negative curvature along its mode. DFT relaxations from its two sides gave the structures before and after it. Those could stop at 0.05 eV/Å, so either may be a shelf and no true minimum.", "top_above_the_reactants_eV": {"rev-vdW-DF2": 0.56, "r²SCAN+rVV10": 0.56, "optB88-vdW": 0.58, "RPBE": 0.48, "range": "0.10 eV, 18% of their mean size (0.02 eV without RPBE)"}, "reaction_energy_eV": {"rev-vdW-DF2": -0.14, "r²SCAN+rVV10": -0.14, "optB88-vdW": -0.07, "RPBE": -0.48, "range": "0.41 eV, 198% of their mean size (0.07 eV without RPBE)", "signs": "agree"}, "rates": {"about": "By transition-state theory, at kT/h over the highest in free energy of the top and the two sides, with no tunnelling, diffusion or count of equivalent paths. Where two fragments meet, a constant is per site, and is to be multiplied by both coverages. The adsorbate's atoms vibrate harmonically on a rigid slab, with imaginary modes and those under 50 cm⁻¹ raised to that, which understates the entropy of what is loosely bound.", "°C": [200, 300, 400], "forward": {"rev-vdW-DF2_zero_point_change_to_the_top_eV": -0.02, "rev-vdW-DF2_prefactor_over_the_top_at_300_°C_per_s": "1.8e+12", "log10_rate_constant_per_s": {"rev-vdW-DF2": [6.4, 7.5, 8.2], "r²SCAN+rVV10": [6.5, 7.5, 8.2], "optB88-vdW": [6.2, 7.3, 8.0], "RPBE": [7.3, 8.2, 8.8], "range": [1.1, 0.9, 0.8], "range_without_RPBE": [0.3, 0.2, 0.2]}}, "backward": {"rev-vdW-DF2_zero_point_change_to_the_top_eV": -0.03, "rev-vdW-DF2_prefactor_over_the_top_at_300_°C_per_s": "5.7e+11", "log10_rate_constant_per_s": {"rev-vdW-DF2": [4.5, 5.8, 6.7], "r²SCAN+rVV10": [4.6, 5.8, 6.7], "optB88-vdW": [5.0, 6.2, 7.0], "RPBE": [1.7, 3.5, 4.7], "range": [3.3, 2.7, 2.3], "range_without_RPBE": [0.5, 0.4, 0.3]}}}, "in_rev-vdW-DF2": {"apart": {"Al(C2H5)(Cp)*": "Al to 1 Al and 1 Cu; C to 1 Al", "Al(Cp)*": "Al to 3 Al and 1 Cu", "C2H5*": "C to 1 Al"}, "along_the_path": {"before": {"eV_against_the_top_on_the_structures_mesh": -0.34, "parting_Al1–C2_Å": 2.0, "bonded": "Al to 2 Al and 1 Cu; C to 1 Al"}, "top": {"eV_against_the_top_on_the_structures_mesh": 0.0, "parting_Al1–C2_Å": 2.16, "bonded": "Al to 2 Al and 1 Cu; C to 1 Al"}, "after": {"eV_against_the_top_on_the_structures_mesh": -0.74, "parting_Al1–C2_Å": 3.9, "bonded": "Al to 2 Al and 1 Cu; C to 1 Al"}}, "at_the_top": {"bonds_to_the_slab_Å": {"Al1–Cu(s)": [2.32], "Al1–Al(s)": [2.69, 2.94], "C2–Al(s)": [2.29]}, "own_bonds_Å": {"Al1–C2": 2.16, "C2–C5": 1.54, "Al1–C9": 2.17, "Al1–C11": 2.15, "C9–C11": 1.47, "C11–C13": 1.42, "C13–C15": 1.41, "C9–C17": 1.42, "C15–C17": 1.41}, "bader_charge_e": 0.2, "bader_charges_e": {"Al1": 1.76, "C2": -0.85, "C5": 0.02, "C9": -0.36, "C11": -0.38, "C13": -0.06, "C15": -0.09, "C17": -0.06}, "work_function_eV": {"clean": 4.6, "with_it": 3.99}, "d_band_centre_of_the_bonded_atoms_when_clean_eV": -3.3, "largest_move_of_a_slab_atom_Å": 0.1, "wavenumbers_cm-1": "55i 38 46 71 88 98 109 122 165 178 188 207 255 387 442 481 566 602 731 762 778 820 825 845 850 896 929 965 972 1010 1056 1058 1108 1156 1181 1242 1327 1350 1361 1368 1426 1434 1435 1444 2863 2873 2916 2970 2989 3098 3108 3116 3123 3137", "structure_Å": "Al1 0.00 0.00 1.69; C2 1.37 -1.62 2.09; H3 1.76 -0.86 2.80; H4 2.32 -1.90 1.59; C5 0.81 -2.83 2.87; H6 0.67 -3.70 2.20; H7 1.49 -3.15 3.68; H8 -0.18 -2.61 3.31; C9 0.38 1.44 3.27; H10 1.45 1.44 3.43; C11 -0.57 0.42 3.72; H12 -0.31 -0.47 4.30; C13 -1.87 0.96 3.56; H14 -2.80 0.42 3.78; C15 -1.76 2.26 3.04; H16 -2.59 2.92 2.80; C17 -0.40 2.56 2.86; H18 0.01 3.47 2.43; Al(s) 0.96 1.40 -0.72; Cu(s) -1.08 -0.17 -0.36; Al(s) 0.66 -1.93 -0.07"}}, "run_times": ["a search for a fragment's poses with the learned potential PET-MAD (90 atoms): 1,307 s on 16 vCPUs (Intel Xeon).", "a search for a step's saddles with the learned potential PET-MAD (90 atoms): 1,357 s on 16 vCPUs (AMD EPYC).", "rev-vdW-DF2 search for a saddle and its ends in our DFT code, with the learned potential PET-MAD choosing the steps, 2 runs (90 atoms): 654 to 1,070 s each on 16 vCPUs (Intel Xeon).", "rev-vdW-DF2 relaxation of a slab in our DFT code (72 atoms): 53 s on 16 vCPUs (Intel Xeon).", "rev-vdW-DF2 single point on a slab in our DFT code, with a search for lower electronic states, 3 runs (72 to 90 atoms): 18 to 295 s each on 16 vCPUs (AMD EPYC, Intel Xeon).", "r²SCAN+rVV10 single point on a slab in our DFT code, with a search for lower electronic states, 2 runs (72 to 90 atoms): 173 to 322 s each on 16 vCPUs (AMD EPYC, Intel Xeon).", "optB88-vdW single point on a slab in our DFT code, with a search for lower electronic states, 2 runs (72 to 90 atoms): 32 to 68 s each on 16 vCPUs (Intel Xeon).", "RPBE single point on a slab in our DFT code, with a search for lower electronic states, 2 runs (72 to 90 atoms): 27 to 67 s each on 16 vCPUs (AMD EPYC, Intel Xeon).", "searches for saddles and their ends with a learned potential, and not DFT (90 atoms): 35 s on one shared H100.", "rev-vdW-DF2 force constants of an adsorbate by finite differences in our DFT code, 3 runs (90 atoms): 886 to 1,792 s each on 16 vCPUs (Intel Xeon)."]}